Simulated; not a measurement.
{"formula": "SrMgZrPt2", "space_group": "I-4m2", "property": "Bader charges", "method": {"name": "r²SCAN, with Bader's analysis of the density", "program": "our DFT code", "known_error": "In our tests on over 100 crystals, our DFT code's and VASP's mean charges of an element differed by 0.01 e in the median, and by about 0.3 e at most, in perchlorates, where our DFT code's match a calculation with all the electrons."}, "notes": ["A Bader charge is not an oxidation state: in a salt it's usually smaller, and in an alloy it also counts how the atoms share the space.", "Our own script averages the atoms' charges, and gives any maximum of the density on a bond between two like atoms of a non-metal or metalloid to those atoms.", "Electrons between the atoms, as in an electride, count as an atom's unless the density has a maximum there.", "The values leave out spin–orbit coupling."], "structure": {"cell": {"a": 4.393, "c": 11.767}, "sites": [["Sr", "2a", 0, 0, 0], ["Mg", "2c", 0, 0.5, 0.25], ["Zr", "2d", 0, 0.5, 0.75], ["Pt", "4e", 0, 0, 0.385]], "relaxed_in": "r²SCAN", "starting_structure": "a calculated one from the Alexandria database"}, "values": {"mean_charges_e": {"Sr": 1.39, "Mg": 1.51, "Zr": 1.47, "Pt": -2.18}, "mean_basin_volumes_Å3": {"Sr": 19.2, "Mg": 6.5, "Zr": 16.8, "Pt": 35.5}}, "ground_state": {"method": "r²SCAN", "program": "our DFT code", "energy_above_hull_meV_per_atom": 87, "magnetic_order": "none"}, "run_times": {"this_property": ["Our DFT code, r²SCAN single point with Bader charges (5 atoms, 864 k-points): 16 s on 4 vCPUs (AMD EPYC)."]}}